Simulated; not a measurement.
{"formula": "NaLi2NpBr6", "space_group": "R3", "property": "band gap", "method": {"name": "HSE06, without phonons or spin–orbit coupling", "program": "dft", "known_error": "We have no test on such magnets, and in our tests on four magnetic dioxides of actinides HSE06 missed the measured gap by 0.3 eV on average."}, "notes": ["Whether the gap is direct is judged in the zone of the magnetic cell, which is twice as large as the crystal's primitive cell and folds its bands.", "Spin–orbit coupling, which is left out, splits a partly filled f shell, and may change this gap markedly.", "The remaining notes are on the crystal's structure and ground state.", "A partly filled 5f shell has several states in r²SCAN, and a calculation can end in one that is up to 0.1 eV per atom above the lowest, with another gap and another ranking of the magnetic orders.", "The ground state's moments on neptunium are the spins alone, without the orbital moments that spin–orbit coupling brings. The real moments on neptunium, and their order, may be quite different, or they may vanish.", "r²SCAN puts the filled 5f levels of neptunium too high and the empty ones too low, so the real gap may be much wider than r²SCAN's, as it was by 1.5 to 2 eV in our tests of three dioxides.", "r²SCAN+rVV10 can choose the wrong magnetic order, or give one to a crystal that really has none."], "structure": {"cell": {"a": 7.042, "c": 19.374}, "sites": [["Na", "3a", 0, 0, 0], ["Li", "3a", 0, 0, 0.1979], ["Li", "3a", 0, 0, 0.698], ["Np", "3a", 0, 0, 0.5057], ["Br", "9b", 0.0326, 0.3404, 0.77], ["Br", "9b", 0.0415, 0.702, 0.2714]], "relaxed_in": "r²SCAN+rVV10", "starting_structure": "a calculated one from the Alexandria database"}, "values": {"band_gap_eV": 3.83, "gap_type": "direct", "least_direct_gap_eV": 3.83, "band_gap_with_spin_orbit_eV": null}, "ground_state": {"method": "r²SCAN+rVV10", "program": "dft", "energy_above_hull_meV_per_atom": 45, "band_gap_eV": 1.95, "band_gap_with_spin_orbit_eV": 1.89, "magnetic_order": "antiferromagnetic"}, "notes_on_the_results": {"notes": ["HSE06 with spin–orbit coupling isn't set up here for magnets. The change that the coupling makes in r²SCAN+rVV10 would leave a gap of 3.77 eV, but what it does to this partly filled shell there needn't hold in HSE06."]}, "run_times": {"this_property": ["HSE06 single point with band energies, 2 runs (20 atoms, 18 k-points, bands at 6 k-points, spin-polarised): 8.1 to 28 min each on 32 vCPUs (Intel Xeon).", "PBEsol+U single point, 2 runs (20 atoms, 4 k-points, spin-polarised): 19 to 77 s each on 4 vCPUs (Intel Xeon).", "PBEsol+U single point (20 atoms, 4 k-points, spin-polarised): 40 s on 16 vCPUs (Intel Xeon).", "PBEsol+U search for the lowest filling of the orbitals (20 atoms, 4 k-points, spin-polarised, light settings): 5.3 min on 4 vCPUs (Intel Xeon).", "Together these used 20 vCPU-hours."]}}